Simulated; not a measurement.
{"formula": "Sc3Mg4In", "space_group": "Immm", "property": "plasma frequency and Fermi velocity", "method": {"name": "r²SCAN", "program": "The DFT code and BoltzTraP2 26.3.1", "known_error": "In our tests on 28 metals, its plasma frequencies missed the measured ones by 13% in the median and were mostly too high, most of all in the magnets Fe and FeSn, at 1.7 and 2.6 times the measured."}, "notes": ["BoltzTraP2 interpolated the bands from 3455 irreducible k-points. The sums over the Fermi surface are at 300 K, without spin–orbit coupling, averaged over magnetic domains. The plasma frequency is Drude's, unscreened. All electrons are taken to have one mean free path λ, which isn't calculated. Correlations that make electrons heavier are left out.", "These are the figures of the magnetic order that is given, and can change much with that order.", "The remaining notes are on the crystal's structure and ground state.", "r²SCAN can give a metal moments that are too large, or that the real one lacks, and can choose the wrong order."], "values": {"plasma_frequency_eV": 2.81, "rms_fermi_velocity_1e5_m_per_s": 3.42, "resistivity_times_mean_free_path_1e-16_ohm_m2": 24.0, "lowest_plasma_frequency_eV": 2.06, "highest_plasma_frequency_eV": 3.82, "resistivity_times_mean_free_path_along_best_axis_1e-16_ohm_m2": 15.0, "resistivity_times_mean_free_path_along_worst_axis_1e-16_ohm_m2": 36.1}, "structure": {"cell": {"a": 4.415, "b": 4.688, "c": 17.616}, "sites": [["Sc", "2a", 0, 0, 0], ["Sc", "4j", 0.5, 0, 0.378], ["Mg", "4i", 0, 0, 0.2461], ["Mg", "4j", 0.5, 0, 0.1299], ["In", "2c", 0.5, 0.5, 0]], "relaxed_in": "r²SCAN", "starting_structure": "a calculated one from the Alexandria database"}, "ground_state": {"method": "r²SCAN", "program": "dft", "energy_above_hull_meV_per_atom": 38, "magnetic_order": "antiferromagnetic"}, "notes_on_the_results": {"notes": ["The plasma frequency is 3.82 eV along b, 2.21 along c and 2.06 along a, with a root mean square of 2.81. On their own k-mesh, these sums have 0.59 states per eV and atom at the Fermi level.", "The resistivity times λ is 15.0 × 10⁻¹⁶ Ω m² along b, 32.6 along c and 36.1 along a, with a harmonic mean of 24.0."]}, "run_times": {"this_property": ["r²SCAN single point with band energies, 14 runs (16 atoms, 288 k-points, spin-polarised): from 35 s (bands at 69 k-points) to 1.9 min (bands at 691 k-points) on 16 vCPUs, summing to 16 min.", "BoltzTraP2, band interpolation and Boltzmann transport, 4 runs (16 atoms): from 3 s (22 bands, 69 irreducible k-points) to 10 s (24 bands, 1,171 irreducible k-points) on 4 vCPUs (AMD EPYC), summing to 22 s.", "BoltzTraP2, band interpolation and Boltzmann transport (16 atoms, 24 bands, 3,455 irreducible k-points): 36 s on 32 vCPUs (AMD EPYC).", "Together these used 4.6 vCPU-hours."]}}